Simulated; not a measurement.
{"formula": "Sr2RuRhGe2", "space_group": "P-4m2", "property": "electric field gradients and quadrupole couplings", "method": {"name": "r²SCAN", "program": "dft", "known_error": "In our tests on 74 crystals, 83 quadrupole couplings of various elements lay typically 10% from the measured ones, and within 25% four times in five, though small ones can be far off."}, "notes": ["The gradients are for atoms at rest. Vzz is the tensor's principal value of largest size. A coupling is the size of eQVzz/h, for the isotope's tabulated quadrupole moment Q (Stone, IAEA, INDC(NDS)-0833, 2021)."], "caution": "Some of these results are doubtful; see the notes after them.", "values": {"sites": {"Sr": {"Vzz_1e21_V_per_m2": -1.24, "asymmetry": 0.14, "isotope": "87Sr", "quadrupole_coupling_size_MHz": 9.16, "highest_NQR_line_MHz": 1.52}, "Ru": {"Vzz_1e21_V_per_m2": 1.89, "asymmetry": 0.0, "isotope": "101Ru", "quadrupole_coupling_size_MHz": 21.1, "highest_NQR_line_MHz": 6.32}, "Rh": {"Vzz_1e21_V_per_m2": 3.35, "asymmetry": 0.0}, "Ge": {"Vzz_1e21_V_per_m2": -2.02, "asymmetry": 0.07, "Vzz_axis": "at right angles to c", "isotope": "73Ge", "quadrupole_coupling_size_MHz": 9.6, "highest_NQR_line_MHz": 1.6}}}, "structure": {"cell": {"a": 4.307, "c": 7.479}, "sites": [["Sr", "2g", 0, 0.5, 0.3146], ["Ru", "1a", 0, 0, 0], ["Rh", "1b", 0.5, 0.5, 0], ["Ge", "2g", 0, 0.5, 0.8327]], "relaxed_in": "r²SCAN", "starting_structure": "a calculated one from the Open Quantum Materials Database"}, "ground_state": {"method": "r²SCAN", "program": "dft", "energy_above_hull_meV_per_atom": 3, "magnetic_order": "none"}, "notes_on_the_results": {"notes": ["Among the atoms of Ge, Vzz lies along 2 different directions.", "By Löwdin's projections, Ge's p orbital along the axis of Vzz holds 0.96 electrons, and the two across it 1.00 each on average. These counts move charge from anions to cations, so they compare only between sites with like neighbours, and to about 0.03 electron. In our tests an imbalance of under 0.2 electron followed the gradient poorly.", "At Sr, Ru and Rh, a coarser mesh of k-points may change the gradient by up to a quarter, or by 0.04 × 10²¹ V/m² where it is small."]}, "run_times": {"this_property": ["r²SCAN single point with electric field gradients (6 atoms, 2,800 k-points): 22 s on 16 vCPUs (AMD EPYC).", "r²SCAN single point with electric field gradients (6 atoms, 1,440 k-points): 41 s on 4 vCPUs (AMD EPYC).", "r²SCAN single point (6 atoms, 640 k-points): 27 s on 4 vCPUs (AMD EPYC).", "Together these used 10 vCPU-minutes."]}}